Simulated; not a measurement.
{"formula": "Y2NiPt3In2", "space_group": "P3m1", "property": "Bader charges", "method": {"name": "r²SCAN, with Bader's analysis of the density", "program": "our DFT code", "known_error": "In our tests on over 100 crystals, our DFT code's and VASP's mean charges of an element differed by 0.01 e in the median, and by about 0.3 e at most, in perchlorates, where our DFT code's match a calculation with all the electrons."}, "notes": ["Sites are numbered by element in the order of the structure's list, and are given only where an element's atoms differ by 0.05 e or more.", "A Bader charge is not an oxidation state: in a salt it's usually smaller, and in an alloy it also counts how the atoms share the space.", "Our own script averages the atoms' charges, and gives any maximum of the density on a bond between two like atoms of a non-metal or metalloid to those atoms.", "Electrons between the atoms, as in an electride, count as an atom's unless the density has a maximum there.", "The values leave out spin–orbit coupling."], "values": {"mean_charges_e": {"Y": 1.79, "Ni": -0.46, "Pt": -1.35, "In": 0.47}, "charges_of_unlike_sites_e": {"Pt1": -1.37, "Pt2": -1.42, "Pt3": -1.27, "In1": 0.33, "In2": 0.62}, "mean_basin_volumes_Å3": {"Y": 14.6, "Ni": 16.0, "Pt": 24.6, "In": 18.9}}, "structure": {"cell": {"a": 4.516, "c": 8.882}, "sites": [["Y", "1a", 0, 0, 0], ["Y", "1b", "1/3", "2/3", 0.4942], ["Ni", "1a", 0, 0, 0.3304], ["Pt", "1a", 0, 0, 0.6411], ["Pt", "1b", "1/3", "2/3", 0.1655], ["Pt", "1b", "1/3", "2/3", 0.8386], ["In", "1c", "2/3", "1/3", 0.2555], ["In", "1c", "2/3", "1/3", 0.7445]], "relaxed_in": "r²SCAN", "starting_structure": "a calculated one from the Open Quantum Materials Database"}, "ground_state": {"method": "r²SCAN", "program": "our DFT code", "energy_above_hull_meV_per_atom": 47, "magnetic_order": "none"}, "run_times": {"this_property": ["Our DFT code, r²SCAN single point with Bader charges (8 atoms, 726 k-points): 48 s on 4 vCPUs (AMD EPYC)."]}}